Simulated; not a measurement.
{"material": "Be₅Au on α-Ga₂O₃(0001)", "family": "contacts to zinc oxide and gallium oxide", "design": {"semiconductor": "alpha-Ga2O3", "face": "(0001)", "contact": "Be5Au"}, "name": "Be₅Au on α-Ga₂O₃(0001)", "semiconductor": "alpha-Ga2O3", "semiconductor_face": "(0001)", "contact": "Be5Au", "contact_structure": "relaxed from COD 1510596", "contact_space_group": "F-43m", "spin": "none, so any magnetic order is left out", "terminating_element": null, "segregated_element": null, "method": "Periodic cells of alternating semiconductor and contact, each with two interfaces and its own orientation of the contact, which takes the strain. The learned potential PET-MAD chose each cell's endings and arrangement. Our DFT code then relaxed all but the semiconductor's middle in r²SCAN (PAW, 480 eV). A barrier joins r²SCAN's Fermi level to the bulk's HSE06 band edges through the electrostatic potential in that middle, with spin–orbit coupling in the valence edge. It and the interface energy are means of the cell's two interfaces. The interface energy is against the bulk semiconductor and the strained contact, whose strain energy is the learned potential's, at the chemical potentials given, which are in the middle of any range that is left free, and against the pure element for any added atoms. That with no reservoir has each cell at the potentials that favour it least, of those that the two crystals allow. A relaxation has settled once its forces are under 0.12 eV/Å and the next step promises under 0.03 eV, or once they are under 0.35 eV/Å and two steps have gained under 0.03 eV.", "check_against_measurements": {"summary": "This method failed its comparison with measurements on such contacts. Against published electron barriers of 28 contacts on ZnO and β-Ga₂O₃, it was 0.57 eV off (root mean square), and 0.28 eV too low on average. The difference between two contacts was 0.75 eV off, which is worse than the 0.25 eV of predicting none, as it makes barriers vary with the metal far more than measured ones do. Compounds and interface energies are unchecked. That comparison came before the search was made to favour stoichiometric faces, and a rerun of most of its cases was still worse than predicting none. The calculated gaps of ZnO and β-Ga₂O₃ are only 2.50 and 4.19 eV, against a measured 3.35 (as quoted in Allen's thesis, University of Canterbury, 2008) and 4.88 (as quoted by Mock et al., Physical Review B 96, 245205, 2017), so hole barriers are probably too low. So these values are this method's, and aren't known to be a real contact's.", "properties": {}}, "notes": ["every interface is clean and at 0 K; the search lets the outer 3 to 4 Å of each crystal mix, which for a reactive metal can take up most or all of the contact, as that may be only 11 Å thick", "the search is short and can miss the lowest arrangement, and the barriers have no image lowering or band bending", "the k-mesh is shifted to leave out the zone's centre, so states at a band's very edge aren't sampled; a negative barrier means that the Fermi level lies in the band, and its size is rough", "VASP supplied the band edges' small steps from the k-mesh to the true extrema, and the spin–orbit shift", "in choosing the cells, any more or less O than a stoichiometric face has was priced at whichever end of the semiconductor's range of chemical potentials favours it least"], "caution": "Some of these results are doubtful; see the notes after them.", "electron_barrier_eV": -0.69, "hole_barrier_eV": 5.32, "hse06_band_gap_eV": 4.62, "interface_energy_J_per_m2": -4.37, "interface_energy_with_no_reservoir_J_per_m2": -1.44, "values_are": "means over the cells", "cells_without_a_result": 0, "barrier_standard_error_eV": 0.31, "barrier_standard_error_is": "from the difference between a cell's two interfaces", "chemical_potentials_against_the_elements_eV": {"Ga": -2.59, "O": -1.72, "Be": -0.05, "Au": -0.27}, "cells": [{"contact_face": "(111)", "contact_strains_percent": [0.1, 0.1], "area_angstrom2": 64.5, "formula": "Au16Be86Ga47O84", "electron_barrier_eV": -0.69, "hole_barrier_eV": 5.32, "interface_energy_J_per_m2": -4.37, "rough_electron_barriers_at_the_semiconductors_upper_and_lower_faces_from_the_field_in_its_middle_eV": [-0.38, -1.01], "depth_of_the_deepest_atom_whose_bonding_differs_from_the_bulks_angstrom": 5.2, "k_mesh": [4, 4, 1], "largest_force_eV_per_angstrom": 0.102, "relaxation_settled": true, "thickest_mixed_layer_angstrom": 1.5, "contact_atoms": 102, "contact_atoms_over_3.6_angstrom_from_the_semiconductors": 61, "structure_from_the_learned_potential": {"lattice_angstrom": [[0.0, 8.633, 0.0], [-7.476, -4.317, 0.0], [-2.178, 0.128, 35.929]], "species": ["Be", "Be", "Be", "Be", "Be", "Be", "Be", "Be", "Au", "Au", "Au", "Au", "Be", "Be", "Be", "Be", "Be", "O", "Be", "Be", "Be", "Be", "O", "Be", "O", "O", "O", "O", "Be", "O", "O", "O", "O", "Be", "Ga", "Ga", "Ga", "Ga", "Ga", "O", "O", "O", "O", "O", "O", "O", "O", "O", "Ga", "Ga", "Ga", "Ga", "Ga", "Ga", "O", "O", "O", "O", "O", "O", "O", "O", "O", "Ga", "Ga", "Ga", "Ga", "Ga", "Ga", "O", "O", "O", "O", "O", "O", "O", "O", "O", "Ga", "Ga", "Ga", "Ga", "Ga", "Ga", "O", "O", "O", "O", "O", "O", "O", "O", "O", "Ga", "Ga", "Ga", "Ga", "Ga", "Ga", "O", "O", "O", "O", "O", "O", "O", "O", "O", "Ga", "Ga", "Ga", "Ga", "Ga", "Ga", "O", "O", "O", "O", "O", "O", "O", "O", "O", "Ga", "Ga", "Ga", "Ga", "Ga", "Ga", "O", "O", "O", "O", "O", "O", "O", "O", "O", "Ga", "Ga", "Ga", "Ga", "Ga", "O", "O", "O", "O", "O", "O", "Be", "Be", "Be", "Be", "Be", "Be", "O", "O", "Ga", "O", "O", "O", "Be", "Be", "Be", "Be", "Be", "Be", "Be", "Be", "Au", "Au", "Au", "Au", "Be", "Be", "Be", "Be", "Be", "Be", "Be", "Be", "Be", "Be", "Be", "Be", "Be", "Be", "Be", "Be", "Be", "Be", "Be", "Be", "Au", "Au", "Au", "Au", "Be", "Be", "Be", "Be", "Be", "Be", "Be", "Be", "Be", "Be", "Be", "Be", "Be", "Be", "Be", "Be", "Be", "Be", "Be", "Be", "Au", "Au", "Au", "Au", "Be", "Be", "Be", "Be", "Be", "Be", "Be", "Be", "Be", "Be", "Be", "Be"], "cartesian_positions_angstrom": [[-0.461, 3.023, -13.398], [-0.457, 7.316, -13.42], [-4.137, 0.891, -13.35], [-4.124, 5.114, -13.173], [-2.845, -1.347, -12.712], [-6.65, -3.558, -12.708], [-2.941, 3.053, -12.647], [-6.638, 0.748, -12.51], [-1.598, 5.152, -12.373], [-5.307, -1.386, -12.358], [-5.458, 3.006, -12.334], [-1.736, 0.938, -12.307], [-7.342, -2.087, -11.341], [-0.367, 7.781, -11.228], [-3.826, 0.189, -11.245], [-5.902, 1.703, -10.591], [-0.455, 4.399, -10.418], [-0.38, 2.884, -10.035], [-1.958, 2.337, -9.996], [-1.863, 6.094, -10.056], [-4.393, -1.653, -10.041], [-4.155, 4.361, -9.972], [-1.082, 7.459, -9.9], [-2.052, 0.005, -9.72], [-3.668, -0.162, -9.694], [-3.398, 5.8, -9.605], [-3.098, 3.276, -9.475], [-5.853, 1.66, -9.07], [-7.094, -2.098, -8.764], [-0.95, 5.085, -9.059], [-5.461, 4.455, -9.052], [-1.624, 1.235, -8.91], [-5.609, -1.524, -8.975], [-5.936, 3.149, -8.505], [-4.956, 0.123, -8.185], [-2.497, 4.381, -8.091], [-5.071, -2.869, -7.602], [-0.06, 5.801, -7.519], [-2.275, 1.394, -7.221], [-6.548, 3.007, -7.025], [-4.12, 1.368, -6.887], [-4.211, -1.278, -6.814], [-1.708, 3.112, -6.785], [-6.486, 0.096, -6.829], [-4.003, 4.389, -6.795], [-6.909, -2.656, -7.177], [-1.765, 5.679, -6.737], [-1.494, -0.128, -6.624], [0.042, 2.953, -5.89], [-2.558, -1.448, -5.862], [-4.952, 2.899, -5.897], [-4.978, 0.005, -5.328], [-7.551, -4.339, -5.372], [-2.479, 4.348, -5.274], [-3.272, -0.103, -4.506], [-0.77, 1.592, -4.585], [-3.47, 2.889, -4.546], [-5.786, 4.254, -4.666], [-3.27, 5.892, -4.508], [-5.954, -1.441, -4.565], [-0.734, 4.205, -4.529], [-5.737, 1.595, -4.574], [-0.959, 7.156, -4.508], [-2.492, 1.439, -3.657], [-4.984, -2.878, -3.657], [0.0, 5.755, -3.657], [0.0, 2.878, -3.064], [-2.492, -1.439, -3.064], [-4.984, 2.878, -3.064], [-6.72, 0.128, -2.24], [-1.736, 2.75, -2.24], [-6.498, -2.878, -2.24], [-1.736, 0.128, -2.24], [-4.228, -1.567, -2.24], [-1.513, 5.755, -2.24], [-4.228, 4.445, -2.24], [-6.72, 2.75, -2.24], [-4.005, 1.439, -2.24], [-4.984, 0.0, -1.417], [-7.476, -4.316, -1.417], [-2.492, 4.316, -1.417], [-2.492, 1.439, -0.823], [-4.984, 5.755, -0.823], [-7.476, 1.439, -0.823], [-0.757, 1.311, 0.0], [-5.741, -1.311, 0.0], [-0.979, 4.316, 0.0], [-3.249, 5.627, 0.0], [-0.757, 7.322, 0.0], [-3.471, 0.0, 0.0], [-5.741, 1.311, 0.0], [-3.249, 3.006, 0.0], [-5.963, 4.316, 0.0], [0.0, 2.878, 0.823], [-2.492, -1.439, 0.823], [-4.984, 2.878, 0.823], [-4.984, 0.0, 1.417], [-7.476, -4.316, 1.417], [-2.492, 4.316, 1.417], [-4.228, 1.567, 2.24], [-6.72, -0.128, 2.24], [-4.005, -1.439, 2.24], [-6.72, -2.75, 2.24], [-1.736, -0.128, 2.24], [-6.498, 2.878, 2.24], [-1.736, 5.884, 2.24], [-4.228, 4.188, 2.24], [-1.513, 2.878, 2.24], [-2.492, 1.439, 3.064], [-4.984, -2.878, 3.064], [0.0, 5.755, 3.064], [0.0, 2.878, 3.657], [-2.492, -1.439, 3.657], [-4.984, 2.878, 3.657], [-5.805, -1.509, 4.638], [-3.2, 0.125, 4.547], [-5.965, 1.443, 4.559], [-0.774, 7.036, 4.494], [-5.739, 4.489, 4.481], [-0.946, 1.422, 4.559], [-3.275, 2.755, 4.535], [-0.743, 4.419, 4.584], [-3.482, 5.824, 4.537], [-4.924, 0.045, 5.293], [-7.458, -4.378, 5.105], [-2.518, 4.353, 5.475], [-2.488, 1.435, 5.9], [-5.088, -2.805, 5.913], [0.024, 5.723, 5.915], [-4.054, 4.519, 6.689], [-1.876, 2.951, 6.761], [-6.675, 3.077, 6.64], [-4.273, 1.31, 6.759], [-1.619, 5.634, 6.792], [-4.303, -1.245, 6.82], [-1.644, -0.016, 6.949], [-6.761, -2.916, 7.062], [-6.6, 0.118, 7.155], [-4.834, 3.005, 7.28], [-2.582, 7.024, 7.377], [-0.251, 2.995, 7.553], [-0.04, 8.531, 7.92], [-5.003, -0.039, 8.238], [-4.937, 3.264, 9.049], [-2.627, 7.105, 9.254], [-0.58, 2.749, 9.357], [-5.473, -1.474, 9.353], [-3.891, 0.837, 9.446], [-0.059, 7.489, 9.399], [-1.236, 6.58, 9.876], [-2.828, -0.095, 9.992], [-6.739, -2.109, 9.98], [-4.13, 2.32, 10.076], [-6.119, 3.508, 10.108], [-1.534, 3.672, 10.232], [-1.214, 5.211, 10.599], [-6.246, -3.501, 10.632], [-4.355, -2.304, 10.672], [-2.83, 2.993, 10.75], [-5.502, 2.394, 11.201], [-1.989, -0.067, 11.262], [-6.054, 1.229, 12.221], [-1.146, 5.271, 12.19], [-6.378, -3.278, 12.225], [-2.659, 3.081, 12.274], [-2.698, -0.974, 12.374], [-1.382, 0.854, 12.405], [-5.113, 3.155, 12.56], [-5.091, -1.076, 12.603], [-0.085, 3.091, 12.98], [-3.848, 5.263, 13.056], [-0.088, 7.423, 13.309], [-3.878, 0.959, 13.362], [-3.846, -1.205, 14.399], [-0.089, 0.978, 14.282], [-3.815, 3.157, 14.315], [-0.079, 5.258, 14.242], [-1.969, -0.118, 14.41], [-5.715, -2.254, 14.346], [-1.95, 4.196, 14.216], [-5.71, 2.06, 14.414], [-1.988, 6.363, 14.255], [-5.707, 4.249, 14.33], [-1.96, 2.069, 14.274], [-5.73, -0.119, 14.408], [-3.813, 5.3, 15.646], [-0.121, 7.441, 15.773], [-3.835, 0.96, 15.807], [-0.112, 3.15, 15.612], [-2.589, -1.222, 16.124], [-6.335, -3.331, 16.097], [-2.568, 3.155, 16.074], [-6.369, 0.966, 16.114], [-5.08, 3.139, 16.537], [-1.352, 5.28, 16.505], [-5.093, -1.192, 16.578], [-1.348, 0.979, 16.534], [-5.084, 5.287, 17.867], [-1.344, 7.442, 17.871], [-5.087, 0.976, 17.868], [-1.344, 3.136, 17.857], [-3.218, 6.359, 17.875], [-6.96, 4.205, 17.862], [-3.218, 2.05, 17.852], [-6.966, -0.108, 17.875], [-3.215, 4.215, 17.854], [-6.965, 2.055, 17.871], [-3.222, -0.104, 17.873], [-6.96, -2.262, 17.866], [-5.09, 3.14, 19.224], [-1.343, 5.276, 19.291], [-5.093, -1.201, 19.225], [-1.335, 0.973, 19.221], [-3.844, 5.281, 19.612], [-0.101, 7.444, 19.626], [-3.845, 0.982, 19.617], [-0.103, 3.123, 19.619], [-6.338, 0.976, 20.06], [-2.593, 3.127, 20.047], [-6.334, -3.354, 20.057], [-2.593, -1.191, 20.043], [-6.34, 3.153, 21.436], [-2.578, 5.272, 21.404], [-6.312, -1.195, 21.385], [-2.604, 0.982, 21.388], [-4.479, 4.215, 21.415], [-0.728, 6.348, 21.439], [-4.467, -0.109, 21.383], [-0.722, 2.035, 21.403], [-4.483, 2.073, 21.4], [-0.719, 4.201, 21.432], [-4.458, -2.26, 21.4], [-0.745, -0.104, 21.389]]}, "structure_relaxed_in_r2scan": {"lattice_angstrom": [[0.0, 8.633, 0.0], [-7.476, -4.317, 0.0], [-2.275, 0.103, 35.9]], "species": ["Be", "Be", "Be", "Be", "Be", "Be", "Be", "Be", "Au", "Au", "Au", "Au", "Be", "Be", "Be", "Be", "Be", "O", "Be", "Be", "Be", "Be", "O", "Be", "O", "O", "O", "O", "Be", "O", "O", "O", "O", "Be", "Ga", "Ga", "Ga", "Ga", "Ga", "O", "O", "O", "O", "O", "O", "O", "O", "O", "Ga", "Ga", "Ga", "Ga", "Ga", "Ga", "O", "O", "O", "O", "O", "O", "O", "O", "O", "Ga", "Ga", "Ga", "Ga", "Ga", "Ga", "O", "O", "O", "O", "O", "O", "O", "O", "O", "Ga", "Ga", "Ga", "Ga", "Ga", "Ga", "O", "O", "O", "O", "O", "O", "O", "O", "O", "Ga", "Ga", "Ga", "Ga", "Ga", "Ga", "O", "O", "O", "O", "O", "O", "O", "O", "O", "Ga", "Ga", "Ga", "Ga", "Ga", "Ga", "O", "O", "O", "O", "O", "O", "O", "O", "O", "Ga", "Ga", "Ga", "Ga", "Ga", "Ga", "O", "O", "O", "O", "O", "O", "O", "O", "O", "Ga", "Ga", "Ga", "Ga", "Ga", "O", "O", "O", "O", "O", "O", "Be", "Be", "Be", "Be", "Be", "Be", "O", "O", "Ga", "O", "O", "O", "Be", "Be", "Be", "Be", "Be", "Be", "Be", "Be", "Au", "Au", "Au", "Au", "Be", "Be", "Be", "Be", "Be", "Be", "Be", "Be", "Be", "Be", "Be", "Be", "Be", "Be", "Be", "Be", "Be", "Be", "Be", "Be", "Au", "Au", "Au", "Au", "Be", "Be", "Be", "Be", "Be", "Be", "Be", "Be", "Be", "Be", "Be", "Be", "Be", "Be", "Be", "Be", "Be", "Be", "Be", "Be", "Au", "Au", "Au", "Au", "Be", "Be", "Be", "Be", "Be", "Be", "Be", "Be", "Be", "Be", "Be", "Be"], "cartesian_positions_angstrom": [[-0.392, 3.096, -13.341], [-0.309, 7.341, -13.376], [-4.08, 0.922, -13.32], [-4.035, 5.138, -13.056], [-2.8, -1.322, -12.669], [-6.564, -3.562, -12.646], [-2.826, 3.104, -12.599], [-6.493, 0.772, -12.498], [-1.489, 5.26, -12.342], [-5.286, -1.409, -12.352], [-5.315, 3.07, -12.296], [-1.687, 0.934, -12.26], [-7.372, -2.056, -11.346], [-0.617, 7.604, -11.257], [-3.883, 0.228, -11.248], [-5.897, 1.773, -10.588], [-0.473, 4.391, -10.422], [-0.381, 2.87, -10.009], [-1.958, 2.308, -10.008], [-1.908, 6.053, -10.056], [-4.42, -1.654, -10.071], [-4.224, 4.279, -10.043], [-1.146, 7.418, -9.819], [-2.076, 0.007, -9.76], [-3.703, -0.159, -9.708], [-3.44, 5.772, -9.595], [-3.11, 3.252, -9.49], [-5.899, 1.69, -9.051], [-7.072, -2.068, -8.765], [-0.98, 5.051, -9.045], [-5.483, 4.447, -9.029], [-1.672, 1.213, -8.915], [-5.604, -1.514, -8.977], [-5.999, 3.172, -8.473], [-4.963, 0.142, -8.21], [-2.539, 4.371, -8.124], [-5.063, -2.873, -7.637], [-0.083, 5.792, -7.54], [-2.29, 1.394, -7.238], [-6.582, 3.009, -6.988], [-4.137, 1.355, -6.867], [-4.223, -1.281, -6.801], [-1.723, 3.111, -6.774], [-6.494, 0.106, -6.818], [-4.005, 4.385, -6.783], [-6.916, -2.637, -7.202], [-1.782, 5.677, -6.726], [-1.516, -0.109, -6.588], [0.039, 2.954, -5.903], [-2.568, -1.452, -5.867], [-4.959, 2.899, -5.898], [-4.98, 0.006, -5.34], [-7.552, -4.346, -5.376], [-2.482, 4.347, -5.291], [-3.284, -0.114, -4.473], [-0.757, 1.591, -4.555], [-3.474, 2.892, -4.525], [-5.784, 4.244, -4.635], [-3.263, 5.889, -4.484], [-5.96, -1.437, -4.546], [-0.741, 4.2, -4.509], [-5.735, 1.591, -4.547], [-0.964, 7.164, -4.475], [-2.492, 1.439, -3.657], [-4.984, -2.878, -3.657], [0.0, 5.755, -3.657], [0.0, 2.878, -3.064], [-2.492, -1.439, -3.064], [-4.984, 2.878, -3.064], [-6.72, 0.128, -2.24], [-1.736, 2.75, -2.24], [-6.498, -2.878, -2.24], [-1.736, 0.128, -2.24], [-4.228, -1.567, -2.24], [-1.513, 5.755, -2.24], [-4.228, 4.445, -2.24], [-6.72, 2.75, -2.24], [-4.005, 1.439, -2.24], [-4.984, 0.0, -1.417], [-7.476, -4.316, -1.417], [-2.492, 4.316, -1.417], [-2.492, 1.439, -0.823], [-4.984, 5.755, -0.823], [-7.476, 1.439, -0.823], [-0.757, 1.311, 0.0], [-5.741, -1.311, 0.0], [-0.979, 4.316, 0.0], [-3.249, 5.627, 0.0], [-0.757, 7.322, 0.0], [-3.471, 0.0, 0.0], [-5.741, 1.311, 0.0], [-3.249, 3.006, 0.0], [-5.963, 4.316, 0.0], [0.0, 2.878, 0.823], [-2.492, -1.439, 0.823], [-4.984, 2.878, 0.823], [-4.984, 0.0, 1.417], [-7.476, -4.316, 1.417], [-2.492, 4.316, 1.417], [-4.228, 1.567, 2.24], [-6.72, -0.128, 2.24], [-4.005, -1.439, 2.24], [-6.72, -2.75, 2.24], [-1.736, -0.128, 2.24], [-6.498, 2.878, 2.24], [-1.736, 5.884, 2.24], [-4.228, 4.188, 2.24], [-1.513, 2.878, 2.24], [-2.492, 1.439, 3.064], [-4.984, -2.878, 3.064], [0.0, 5.755, 3.064], [0.0, 2.878, 3.657], [-2.492, -1.439, 3.657], [-4.984, 2.878, 3.657], [-5.788, -1.519, 4.6], [-3.212, 0.126, 4.514], [-5.959, 1.428, 4.532], [-0.757, 7.043, 4.455], [-5.764, 4.482, 4.453], [-0.959, 1.42, 4.504], [-3.257, 2.755, 4.488], [-0.735, 4.426, 4.542], [-3.482, 5.808, 4.494], [-4.92, 0.038, 5.317], [-7.479, -4.371, 5.156], [-2.51, 4.35, 5.467], [-2.482, 1.439, 5.892], [-5.1, -2.814, 5.925], [0.047, 5.718, 5.92], [-4.058, 4.482, 6.632], [-1.838, 2.951, 6.724], [-6.654, 3.051, 6.652], [-4.241, 1.313, 6.738], [-1.622, 5.629, 6.728], [-4.289, -1.252, 6.8], [-1.576, -0.041, 6.834], [-6.769, -2.924, 7.028], [-6.575, 0.098, 7.134], [-4.815, 2.99, 7.32], [-2.554, 7.029, 7.35], [-0.241, 2.987, 7.584], [-0.022, 8.517, 7.94], [-5.003, -0.09, 8.273], [-4.892, 3.338, 9.07], [-2.572, 7.17, 9.18], [-0.554, 2.814, 9.39], [-5.449, -1.546, 9.34], [-3.912, 0.852, 9.442], [-0.015, 7.477, 9.422], [-1.247, 6.648, 9.932], [-2.85, -0.103, 9.981], [-6.74, -2.08, 10.035], [-4.118, 2.343, 10.103], [-6.101, 3.526, 10.134], [-1.528, 3.71, 10.284], [-1.253, 5.258, 10.626], [-6.267, -3.493, 10.688], [-4.412, -2.39, 10.766], [-2.808, 2.976, 10.777], [-5.475, 2.427, 11.195], [-2.01, -0.176, 11.248], [-6.065, 1.271, 12.214], [-1.149, 5.281, 12.217], [-6.461, -3.324, 12.282], [-2.645, 3.043, 12.304], [-2.755, -1.004, 12.408], [-1.421, 0.751, 12.409], [-5.107, 3.139, 12.574], [-5.16, -1.007, 12.609], [-0.112, 3.099, 13.01], [-3.837, 5.265, 13.108], [-0.077, 7.427, 13.332], [-3.886, 0.952, 13.358], [-3.863, -1.222, 14.39], [-0.107, 0.968, 14.277], [-3.822, 3.134, 14.312], [-0.086, 5.268, 14.242], [-1.988, -0.13, 14.416], [-5.739, -2.252, 14.315], [-1.946, 4.187, 14.196], [-5.71, 2.055, 14.431], [-1.992, 6.36, 14.249], [-5.706, 4.25, 14.325], [-1.97, 2.048, 14.261], [-5.74, -0.117, 14.436], [-3.864, 5.312, 15.705], [-0.139, 7.426, 15.781], [-3.877, 0.936, 15.807], [-0.108, 3.122, 15.606], [-2.604, -1.222, 16.136], [-6.342, -3.325, 16.093], [-2.563, 3.146, 16.089], [-6.375, 0.975, 16.133], [-5.084, 3.16, 16.545], [-1.363, 5.268, 16.51], [-5.118, -1.203, 16.576], [-1.343, 0.984, 16.54], [-5.086, 5.284, 17.868], [-1.356, 7.441, 17.866], [-5.091, 0.98, 17.866], [-1.356, 3.142, 17.855], [-3.235, 6.356, 17.876], [-6.973, 4.199, 17.85], [-3.217, 2.048, 17.861], [-6.974, -0.107, 17.876], [-3.228, 4.208, 17.846], [-6.97, 2.054, 17.865], [-3.234, -0.102, 17.866], [-6.961, -2.261, 17.862], [-5.118, 3.137, 19.219], [-1.347, 5.273, 19.299], [-5.109, -1.235, 19.226], [-1.36, 0.924, 19.212], [-3.854, 5.289, 19.63], [-0.103, 7.46, 19.627], [-3.846, 0.987, 19.628], [-0.106, 3.13, 19.622], [-6.336, 0.984, 20.075], [-2.596, 3.13, 20.076], [-6.343, -3.343, 20.063], [-2.602, -1.182, 20.06], [-6.341, 3.176, 21.453], [-2.582, 5.292, 21.415], [-6.324, -1.207, 21.41], [-2.627, 0.979, 21.425], [-4.479, 4.244, 21.45], [-0.714, 6.36, 21.436], [-4.486, -0.09, 21.405], [-0.73, 2.026, 21.418], [-4.483, 2.078, 21.427], [-0.717, 4.199, 21.441], [-4.452, -2.247, 21.422], [-0.74, -0.105, 21.419]]}}], "notes_on_the_results": {"notes": ["in cell 1 one or more of the contact's atoms have at least four O neighbours, as in their oxide, which the mixed layer's thickness can miss; the barrier is that of this reacted interface", "in cell 1 the two interfaces together hold much more O than the semiconductor's formula gives, as the search could add and remove atoms; a real contact with less O to draw on could have another barrier", "at electron barriers under 0.27 eV the Fermi level is inside r²SCAN's own conduction band, whose electrons may hold the barrier up", "in its cell the two crystals have mixed, so the interface isn't abrupt: the barrier there is that of the mixed layer found, and not of the contact's own crystal and face, and the interface energy includes the heat of that reaction, as far as this thin cell and short search let it go", "the search could add or remove atoms at the chemical potentials given, as if from a reservoir, and the interface energy includes what that gained; had the two crystals been their only source, with pure elements left over, the same cells would give −1.44 J/m², or less if those elements reacted in turn"]}, "run_times": ["structure search with the learned potential PET-MAD (233 atoms): 1,341 s on 16 vCPUs (Intel Xeon).", "r²SCAN relaxation in our DFT code (233 atoms): 526 s on 16 vCPUs (Intel Xeon).", "r²SCAN single point in our DFT code (233 atoms): 1,333 s on 16 vCPUs (Intel Xeon)."]}